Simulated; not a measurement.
{"formula": "K2PdCl4", "space_group": "P4/mmm", "property": "electric field gradients and quadrupole couplings", "method": {"name": "r²SCAN+rVV10", "program": "dft", "known_error": "In our tests on 74 crystals, 83 quadrupole couplings of various elements lay typically 10% from the measured ones, and within 25% four times in five, though small ones can be far off."}, "notes": ["The gradients are for atoms at rest. Vzz is the tensor's principal value of largest size. A coupling is the size of eQVzz/h, for the isotope's tabulated quadrupole moment Q (Stone, IAEA, INDC(NDS)-0833, 2021).", "The remaining notes are on the crystal's structure and ground state.", "In our tests on compounds of Rh, Ir, Pd, Pt or Au with oxygen or a halogen, the gap in r²SCAN+rVV10 was typically 30 to 50% narrower than HSE06's, which may itself be too wide."], "values": {"sites": {"K": {"Vzz_1e21_V_per_m2": 0.36, "asymmetry": 0.6, "isotope": "39K", "quadrupole_coupling_size_MHz": 0.522, "highest_NQR_line_MHz": 0.276}, "Pd": {"Vzz_1e21_V_per_m2": null}, "Cl": {"Vzz_1e21_V_per_m2": 17.5, "asymmetry": 0.1, "Vzz_axis": "at right angles to c (towards a neighbouring Pd)", "isotope": "35Cl", "quadrupole_coupling_size_MHz": 34.6, "highest_NQR_line_MHz": 17.3}}}, "structure": {"cell": {"a": 7.002, "c": 4.008}, "sites": [["K", "2e", 0, 0.5, 0.5], ["Pd", "1a", 0, 0, 0], ["Cl", "4j", 0.2339, 0.2339, 0]], "relaxed_in": "r²SCAN+rVV10", "starting_structure": "a measured one from the Crystallography Open Database"}, "ground_state": {"method": "r²SCAN+rVV10", "program": "dft", "energy_above_hull_meV_per_atom": 0, "magnetic_order": "none"}, "notes_on_the_results": {"notes": ["In 10²¹ V/m², Vzz comes out as −18.4 (asymmetry 0.00) at Pd. That isn't given as a value, since it's what is left of large parts that cancel, on which our codes have disagreed.", "Among the atoms of Cl, Vzz lies along 2 different directions.", "By Löwdin's projections, Cl's p orbital along the axis of Vzz holds 1.65 electrons, and the two across it 1.95 each on average. These counts move charge from anions to cations, so they compare only between sites with like neighbours, and to about 0.03 electron. In our tests such counts followed large changes of a gradient, but not always those of about 10%."]}, "run_times": {"this_property": ["r²SCAN+rVV10 single point with electric field gradients (7 atoms, 192 k-points): 8 s on 4 vCPUs (AMD EPYC).", "r²SCAN+rVV10 single point (7 atoms, 192 k-points): 11 s on 4 vCPUs (AMD EPYC).", "Together these used 76 vCPU-seconds."]}}